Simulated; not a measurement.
{"formula": "KHg2InSe4", "space_group": "I222", "property": "effective masses", "method": {"name": "r²SCAN+rVV10 without spin–orbit coupling or phonons, as the bare bands' conductivity masses, averaged over each edge's carriers at 300 K", "program": "The DFT code and BoltzTraP2 26.3.1", "known_error": "In our tests against HSE06 with spin–orbit coupling, r²SCAN's mean masses were 8% off for the electrons of 12 semiconductors and 13% off for the holes of nine, which were mostly too light."}, "notes": ["A carrier's mass is the harmonic mean over directions.", "The distance to the next band is the least at one k-point, among the states within 0.1 eV of the edge.", "Spin–orbit coupling on its heavy atoms can change the masses markedly.", "Coordinates of k are in the reciprocal axes of the conventional cell.", "The remaining notes are on the crystal's structure and ground state.", "The gap in r²SCAN+rVV10 is typically 20 to 30% too narrow, by our tests."], "structure": {"cell": {"a": 6.949, "b": 8.11, "c": 8.534}, "sites": [["K", "2a", 0, 0, 0], ["Hg", "4j", 0, 0.5, 0.1839], ["In", "2c", 0, 0, 0.5], ["Se", "8k", 0.2177, 0.1869, 0.3265]], "relaxed_in": "r²SCAN+rVV10", "starting_structure": "a calculated one from the Alexandria database"}, "values": {"electron_mass_mₑ": 0.27, "electron_masses_by_direction_mₑ": {"along a": 0.17, "along b": 0.32, "along c": 0.45}, "electron_density_of_states_mass_mₑ": 0.28, "effective_density_of_conduction_states_at_300_K_per_cm3": 3.8e+18, "conduction_bottom_at": "Γ", "distance_to_the_next_conduction_band_eV": 2.11, "hole_mass_mₑ": 1.7, "hole_masses_by_direction_mₑ": {"along c": 1.5, "along a": 1.8, "along b": 1.9}, "hole_density_of_states_mass_mₑ": 1.7, "effective_density_of_valence_states_at_300_K_per_cm3": 5.5e+19, "valence_top_at": "zone-boundary point k = (0, 0, 1)", "distance_to_the_next_valence_band_eV": 0.09}, "ground_state": {"method": "r²SCAN+rVV10", "program": "dft", "energy_above_hull_meV_per_atom": 18, "magnetic_order": "none"}, "run_times": {"this_property": ["r²SCAN+rVV10 single point with band energies (8 atoms, 45 k-points, bands at 46 k-points): 13 s on 4 vCPUs (AMD EPYC).", "r²SCAN+rVV10 single point with band energies, 5 runs (8 atoms, 45 k-points): from 23 s to 45 s (both of those: bands at 320 k-points) on 16 vCPUs (Intel Xeon), summing to 2.8 min.", "BoltzTraP2, band interpolation and Boltzmann transport (8 atoms, 4 bands, 624 irreducible k-points): 26 s on 4 vCPUs (AMD EPYC).", "Together these used 47 vCPU-minutes."]}}